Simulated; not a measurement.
{"formula": "ZnAlON", "space_group": "Pmc2_1", "property": "point defect", "of": {"defect": "O vacancy"}, "method": {"name": "r²SCAN supercell at one k-point, searched from several starting structures in PBEsol, relaxed in VASP, given its energies by single points in our DFT code, corrected for its size, and set against HSE06's band edges", "program": "VASP 6.6.1 for the supercells' structures, with our DFT code for their energies, our DFT code for the band edges and the permittivity, and pydefect 0.10.1 for the correction", "known_error": "Seven anion vacancies' levels were 0.6 eV from measured ones on average; formation energies were 0.5 eV off for Schottky and Frenkel pairs, nearly all in halides, and a like calculation of neutral oxygen vacancies was 0.8 eV off. All those tests but the oxygen vacancies' had VASP's energies for the supercells, and not our DFT code's. The cells weren't relaxed again in our DFT code, which would usually change the energies only slightly. A capture's relaxation and emission peak are more sensitive to that."}, "notes": ["Charges from +2 to 0 were calculated, in a supercell of 64 atoms whose images lie 9.8 Å apart. There, at one mean-value k-point, away from Γ, VASP relaxed seven defect structures with PBEsol, and then, with r²SCAN, the best at each charge that the defect held. A relaxation stops, often at its first step in the second functional, once it is predicted to gain under 4 meV more in the first or 8 meV in the second, and that gain is counted. One that runs out of steps may have up to 50 meV left. The size correction (after Kumagai and Oba) uses a static permittivity of 8.4 to 10.0 by axis.", "The remaining notes are on the crystal's structure and ground state.", "The gap of an oxide of Zn, Cd, In or tetravalent Sn in r²SCAN is often half the real one."], "caution": "Some of these results are doubtful; see the notes after them.", "values": {"host_band_gap_eV": 3.44, "stable_charges": [2, 1, 0], "further_charges_may_be_stable": true, "transition_levels": [{"charges": "+2/+1", "above_valence_band_eV": 1.47, "below_conduction_band_eV": 1.97}, {"charges": "+1/0", "above_valence_band_eV": 1.49, "below_conduction_band_eV": 1.95}], "formation_energy_with_fermi_level_at_valence_band_top_eV": {"+2": -0.38, "+1": 1.09, "0": 2.58}, "formation_energy_with_fermi_level_in_mid_gap_eV": 2.58, "growth_for_these_energies": {"chemical_potentials_from_elements_at_0_K_eV": {"O": -3.52}, "in_equilibrium_with": ["elemental Zn", "solid AlN from the Materials Project", "solid ZnAl₂O₄ from the Materials Project"]}, "unpaired_electrons": {"+2": 0, "+1": 1, "0": 0}, "capture_of_a_carrier": {"charge_before": 1, "captures": "electron", "zero_phonon_line_eV": 1.95, "relaxation_energy_eV": null, "mean_phonon_energy_meV": null, "huang_rhys_factor": null, "classical_barrier_to_nonradiative_capture_eV": null, "emission_peak_if_radiative_eV": null, "emission_width_at_300_K_eV": null}}, "structure": {"cell": {"a": 3.146, "b": 5.514, "c": 5.084}, "sites": [["Zn", "2a", 0, 0.1504, 0], ["Al", "2b", 0.5, 0.3352, 0.4872], ["O", "2b", 0.5, 0.3609, 0.8456], ["N", "2a", 0, 0.1899, 0.3849]], "relaxed_in": "r²SCAN", "starting_structure": "a calculated one from the Open Quantum Materials Database"}, "ground_state": {"method": "r²SCAN", "program": "our DFT code", "energy_above_hull_meV_per_atom": 0, "magnetic_order": "none"}, "notes_on_the_results": {"notes": ["Aligned by the mean electrostatic potential, HSE06's valence-band top lies 0.74 eV below r²SCAN's, and its conduction-band bottom 0.20 eV above r²SCAN's, whose gap is 2.50 eV with the supercell's settings. Unless it is said below, a deep level stays put while those edges move, so its depth changes by that edge's shift.", "The formation energies and levels are from single points in our DFT code with r²SCAN, at the same k-point, on the structures that VASP relaxed: the perfect cell's and the defect's at charges of +2, +1 and 0. The elements' energies are our DFT code's too, as the chemical potentials are. The structures, the spins, the orbitals that decide which states count and the relaxation that follows a capture are VASP's. So are r²SCAN's own gap and band edges above.", "At a charge of +2, its 2 nearest Al (at first 1.83 Å away) move about 0.4 Å outwards, and its 2 nearest Zn (at first 2.11 Å away) move about 0.3 Å outwards. At a charge of +1, with one unpaired electron, its 2 nearest Al (at first 1.83 Å away) move about 0.15 Å outwards, and its 2 nearest Zn (at first 2.11 Å away) move about 0.05 Å outwards. At a charge of 0, its 2 nearest Al (at first 1.83 Å away) move by under 0.05 Å on average, and its 2 nearest Zn (at first 2.11 Å away) move about 0.25 Å inwards.", "By these energies the crystal can't form from N₂ and O₂ at 1000 K and 1 bar (−1.03 eV for N and −1.10 eV for O), so the growth that needs the least of those gases is taken, whether or not it is the best.", "At a charge of +1 the defect can capture an electron from the conduction-band bottom, which frees 1.95 eV. The energy that the atoms then give to phonons is too sensitive to the small forces that were left on the initial structure, so it isn't given, and nor is what follows from it. Any error in HSE06's gap passes into these energies.", "No run was made at a negative charge, since the search stops where PBEsol shows no level of the defect's own for more electrons, so such a state isn't ruled out.", "With the Fermi level less than 0.19 eV above the valence-band top its energy is below zero, so it would form until it had pushed the Fermi level back.", "The charge +1 is stable by only 0.01 eV, which is within this method's error, so it may not be stable at all. HSE06 often makes so wide a gap too narrow, by a few tenths of an eV or, in the widest, by over 2 eV, so levels may lie further from one edge or both than is given, and one just inside the true gap may be missed. The edges' error also passes into the formation energies of charged states, and of those with a shallow or localised carrier."]}, "run_times": {"this_property": ["Our DFT code, r²SCAN single point (8 atoms, 108 k-points): 6 s on 4 vCPUs (AMD EPYC).", "Our DFT code, HSE06 single point with band energies (8 atoms, 108 k-points, bands at 4 k-points): 34 s on 16 vCPUs (AMD EPYC).", "Our DFT code, r²SCAN single point with band energies (8 atoms, 250 k-points, bands at 4 k-points): 9 s on 4 vCPUs (AMD EPYC).", "Our DFT code, r²SCAN DFPT Γ-point phonons, permittivity and Born charges with their ground state (8 atoms, 168 k-points, further k-points of its own for the field's response): 18 s on 16 vCPUs (AMD EPYC).", "pydefect, finite-size charge corrections, 7 runs: 2 to 3 s each on 4 vCPUs (AMD EPYC), summing to 18 s.", "Our DFT code, r²SCAN single point, 4 runs (1 k-point): from 19 s (63 atoms) to 33 s (63 atoms, spin-polarised, charged cell) on 4 vCPUs (Intel Xeon), summing to 1.8 min.", "Its runs, timed or not, include those on the perfect crystal, and any on an element, but not those behind its hull of competing phases."]}}